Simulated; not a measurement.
{"formula": "BiAsN", "space_group": "C2/m", "property": "band gap under pressure", "method": {"name": "r²SCAN+rVV10, from cells of slightly less and more volume with the shape and atoms relaxed, at 0 K", "program": "dft", "known_error": "In our tests of r²SCAN on nine mostly stiff crystals without moments, the gap's dE/d ln V was on average 1.0 eV from the measured one and its dE/dP 7 meV per GPa, though a soft crystal's error per GPa can be many times that."}, "notes": ["The values leave out spin–orbit coupling.", "The remaining notes are on the crystal's structure and ground state.", "The ground state's two gaps alone don't show whether spin–orbit coupling has inverted the bands.", "Without spin–orbit coupling, the gap in r²SCAN+rVV10 of a compound of Pb, Bi or Po can be far wider than the real one, as it is in PbTe and Bi₂Te₃."], "caution": "Some of these results are doubtful; see the notes after them.", "structure": {"cell": {"a": 5.995, "b": 6.018, "c": 9.43, "beta": 96.55}, "sites": [["Bi", "4i", 0.2275, 0, 0.3691], ["As", "4i", 0.2785, 0, 0.6608], ["N", "4i", 0.0903, 0, 0.0177]], "relaxed_in": "r²SCAN+rVV10", "starting_structure": "a calculated one from the Alexandria database"}, "values": {"gap_slope_with_pressure_meV_per_GPa": null, "gap_slope_with_log_volume_eV": null, "least_direct_gap_slope_with_log_volume_eV": null, "hydrostatic_bulk_modulus_GPa": null}, "ground_state": {"method": "r²SCAN+rVV10", "program": "dft", "energy_above_hull_meV_per_atom": 137, "band_gap_eV": 0.21, "band_gap_with_spin_orbit_eV": 0.14, "magnetic_order": "none"}, "notes_on_the_results": {"notes": ["Under pressure the cell's shape doesn't follow smoothly, so the numbers that follow may be far off, and don't count as results. With 1% less and more volume (steps of 0.01 in ln V), and the shape and atoms relaxed, the pressure changes by +0.13 and −0.12 GPa, which is a bulk modulus of 12.5 GPa. Each 1% of volume changes a by 0.11%, b by 0.12% and c by 0.76%, and the angles too. The r²SCAN+rVV10 gap changes by −7 meV when squeezed and by +7 meV when stretched, so dE/d ln V is 0.73 eV and dE/dP is −58.0 meV per GPa. The least direct gap changes by −4 meV when squeezed and by +5 meV when stretched, so its dE/d ln V is 0.45 eV and its dE/dP is −36.3 meV per GPa.", "In this method a strain lowers the structure's energy, so it is mechanically unstable, and these results are for it with its symmetry kept.", "The remaining notes are on the crystal's structure and ground state.", "Started from a learned potential's guess instead, DFT relaxes the crystal into another form, with space group C2/m and 27.15 Å³ per atom, which is 12 meV per atom lower, and which the energy above the hull doesn't count."]}, "run_times": {"this_property": ["r²SCAN+rVV10 relaxation in a fixed cell, 9 runs (6 atoms, 256 k-points): from 8 s (5 steps) to 29 s (7 steps) on 16 vCPUs, summing to 2.5 min.", "r²SCAN+rVV10 single point with band energies, 3 runs (6 atoms, 135 k-points, bands at 225 k-points): 5 to 15 s each on 16 vCPUs, summing to 30 s.", "Together these used 49 vCPU-minutes."]}}